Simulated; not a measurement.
{"formula": "In2AlAsSe3", "space_group": "Cm", "property": "Seebeck coefficient against doping and temperature", "of": {"carriers": "holes"}, "method": {"name": "Boltzmann equation at a constant relaxation time, on HSE06's bands with spin–orbit coupling, as our own script fitted them to its levels and r²SCAN's", "program": "The DFT code and BoltzTraP2 26.3.1", "known_error": "In our tests on 16 doped crystals with gaps under 1 eV in r²SCAN, it missed 66 measured coefficients by 20 μV/K in the median, and nine in ten by under 70."}, "notes": ["BoltzTraP2 interpolated the bands from 408 k-points that symmetry leaves distinct, and misses further points near the edges by about 1 meV.", "Each mass is that of one parabolic band with as many holes and the same conductivity or Seebeck coefficient.", "While one sign of carrier conducts, the coefficient depends on how the relaxation time changes with energy, and not on its length. The second set of values has scattering in proportion to the density of states, which in doped crystals missed measurements by more, nearly always falling short, and sometimes had the wrong sign.", "The highest power factor is sought among the dopings of 10¹⁷ to 10²¹ per cm³ that give the coefficient the carriers' own sign, and leave the Fermi level within 0.5 eV of the gap.", "Doping only moves the Fermi level in the static crystal's bands, which is crude at 10²¹ per cm³. Phonon drag and polarons are left out, and whether the crystal can be so doped or so heated isn't calculated."], "caution": "Some of these results are doubtful; see the notes after them.", "values": {"net_doping_per_cm3": [1e+18, 1e+19, 1e+20, 1e+21], "seebeck_coefficient_microvolt_per_K": {"300 K": [575, 377, 184, 36], "600 K": [644, 446, 249, 68], "900 K": [679, 482, 284, 93]}, "seebeck_coefficient_with_scattering_by_density_of_states_microvolt_per_K": {"300 K": [538, 342, 158, 28], "600 K": [618, 420, 225, 59], "900 K": [631, 462, 266, 86]}, "seebeck_coefficient_by_axis_microvolt_per_K": {"best conducting": {"300 K": [576, 378, 186, 39], "600 K": [647, 448, 252, 72], "900 K": [683, 485, 287, 95]}, "second": {"300 K": [562, 365, 171, 14], "600 K": [622, 423, 225, 36], "900 K": [650, 455, 257, 67]}, "third": {"300 K": [605, 407, 210, 26], "600 K": [659, 461, 261, 48], "900 K": [676, 486, 286, 80]}}, "conductivity_over_relaxation_time_1e18_per_ohm_m_s": {"300 K": [0.036, 0.36, 3.4, 24], "600 K": [0.03, 0.3, 2.9, 22], "900 K": [0.026, 0.26, 2.6, 21]}, "conductivity_over_relaxation_time_by_axis_1e18_per_ohm_m_s": {"best conducting": {"300 K": [0.092, 0.92, 8.8, 64], "600 K": [0.078, 0.78, 7.6, 60], "900 K": [0.069, 0.69, 6.7, 55]}, "second": {"300 K": [0.015, 0.15, 1.3, 6.5], "600 K": [0.011, 0.11, 1.0, 5.7], "900 K": [0.0083, 0.082, 0.79, 5.0]}, "third": {"300 K": [0.0022, 0.022, 0.23, 2.2], "600 K": [0.0023, 0.023, 0.23, 1.8], "900 K": [0.0021, 0.021, 0.2, 1.6]}}, "undoped_seebeck_coefficient_microvolt_per_K": {"900 K": -520}, "undoped_seebeck_coefficient_with_scattering_by_density_of_states_microvolt_per_K": {"900 K": -735}, "undoped_seebeck_coefficient_by_axis_microvolt_per_K": {"best conducting": {"900 K": -262}, "second": {"900 K": -725}, "third": {"900 K": -764}}, "undoped_conductivity_over_relaxation_time_1e18_per_ohm_m_s": {"900 K": 0.0016}, "undoped_conductivity_over_relaxation_time_by_axis_1e18_per_ohm_m_s": {"best conducting": {"900 K": 0.0022}, "second": {"900 K": 0.0016}, "third": {"900 K": 0.00097}}, "undoped_carriers_of_each_sign_per_cm3": {"900 K": 9300000000000000.0}, "fermi_level_below_the_valence_band_top_eV": {"300 K": [-0.11, -0.05, 0.02, 0.18], "600 K": [-0.28, -0.16, -0.03, 0.17], "900 K": [-0.46, -0.28, -0.1, 0.16]}, "conductivity_mass_in_electron_masses": {"300 K": [0.78, 0.78, 0.82, 1.2], "600 K": [0.93, 0.93, 0.96, 1.3], "900 K": [1.1, 1.1, 1.1, 1.4]}, "seebeck_mass_in_electron_masses": {"300 K": [1.9, 1.9, 1.8, 1.2], "600 K": [1.6, 1.6, 1.6, 1.2], "900 K": [1.4, 1.4, 1.4, 1.1]}, "highest_power_factor_over_relaxation_time_1e10_W_per_m_K2_s": {"300 K": 12, "600 K": 21, "900 K": 27}, "doping_at_that_power_factor_per_cm3": {"300 K": 1e+20, "600 K": 2e+20, "900 K": 3e+20}, "seebeck_coefficient_at_that_power_factor_microvolt_per_K": {"300 K": 166, "600 K": 176, "900 K": 183}, "gap_of_these_bands_eV": 1.36}, "structure": {"cell": {"a": 13.566, "b": 4.05, "c": 7.021, "beta": 99.1}, "sites": [["In", "2a", 0, 0, 0], ["In", "2a", 0.2593, 0, 0.727], ["Al", "2a", 0.4927, 0, 0.4939], ["As", "2a", 0.0625, 0, 0.6678], ["Se", "2a", 0.3204, 0, 0.4061], ["Se", "2a", 0.5778, 0, 0.211], ["Se", "2a", 0.8061, 0, 0.9679]], "relaxed_in": "r²SCAN+rVV10", "starting_structure": "a calculated one, made by putting other elements into a structure from the Materials Project or the Crystallography Open Database and relaxing it with the learned potential PET-OMat"}, "ground_state": {"method": "r²SCAN+rVV10", "program": "dft", "energy_above_hull_meV_per_atom": 34, "magnetic_order": "none"}, "notes_on_the_results": {"notes": ["The bands are r²SCAN's, corrected by a fit to HSE06's own levels at 55 k-points. Near the edges the fit misses a point that is left out of it by about 1 meV, on average.", "The bands have a gap of 1.36 eV, against a gap of 0.93 eV in r²SCAN with spin–orbit coupling.", "Within 0.3 eV of their top, the valence bands have maxima at Γ (one valley).", "At 900 K and light doping, the undoped crystal's own electrons and holes shrink the second set's values, which then hang on the gap.", "The undoped values hang on the gap, and the coefficient above all on the assumption that electrons and holes have the same relaxation time. At 900 K they hold only for a perfect crystal, since a real one's defects can outnumber so few carriers. At 900 K the coefficient can be tens of μV/K off, since the sums count no state over 18 kT from the Fermi level. At 300 and 600 K the gap is too wide for the sums to give them.", "The values without an axis are for grains of all orientations side by side. In so low a symmetry the axes are the conductivity's principal ones, which are found anew at each doping and temperature. It can conduct under 5% as well along the third as it does at best, so the coefficient there is of little use, and a few carriers of the other sign can set it.", "The remaining notes are on the crystal's structure and ground state.", "At its size, the gap in r²SCAN+rVV10 is typically 20 to 40% too narrow, by our tests, and can be under half the real one."]}, "run_times": {"this_property": ["r²SCAN single point, 2 runs (7 atoms): 17 s (225 k-points) and 18 s (60 k-points) on 4 vCPUs (Intel Xeon).", "r²SCAN single point with band energies (7 atoms, 128 k-points, bands at 181 k-points): 18 s on 16 vCPUs (Intel Xeon).", "r²SCAN single point with band energies (7 atoms, 128 k-points, bands at 15 k-points): 33 s on 4 vCPUs (Intel Xeon).", "r²SCAN+SOC single point with band energies, 6 runs (7 atoms, 96 k-points): from 8 s (bands at 5 k-points) to 36 s (bands at 131 k-points) on 16 vCPUs, summing to 2.4 min.", "Gaussian-process model of a hybrid's correction to the bands, 3 runs: 2 s each on 4 vCPUs (AMD EPYC), summing to 6 s.", "HSE06+SOC single point with band energies, 2 runs (7 atoms, 16 k-points, light settings): 92 s (bands at 28 k-points) and 3.0 min (bands at 20 k-points) on 16 vCPUs.", "BoltzTraP2, band interpolation and Boltzmann transport (7 atoms, 14 bands, 408 irreducible k-points): 37 s on 4 vCPUs (AMD EPYC).", "BoltzTraP2, band interpolation and search for valleys (7 atoms, 14 bands, 408 irreducible k-points): 23 s on 4 vCPUs (AMD EPYC).", "Together these used 2.1 vCPU-hours."]}}